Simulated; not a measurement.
{"formula": "SrRhIrGa2", "space_group": "I-4m2", "property": "surface energy and work function", "of": {"face": "(0 0 1)", "termination": "half a plane of Sr, with Ga at 1.38 Å beneath it as cut"}, "method": {"name": "r²SCAN on a slab", "program": "dft", "known_error": "In our r²SCAN tests, work functions were 0.2 eV too low on average and up to 0.7 (37 faces of 16 crystals), and five elements' mean surface energies within 21% of measurement; compounds' are untested."}, "notes": ["The surface stress is rough: in our test on one face of a metal, it went from 0.8 to 1.9 N/m with the mesh and the thickness.", "The cut leaves half of one plane on each side, and a face that ends in a whole plane can have very different values.", "The cut breaks 21.1 Sr–Ga (3.37 Å), 10.5 Sr–Ir (3.34 Å), 10.5 Sr–Rh (3.34 Å) and 5.3 Ga–Ga (2.76 Å) bonds per nm², for the two new faces together.", "The slab is bare and stoichiometric. A learned potential (PET-OMat) chose its cut and starting positions, from which r²SCAN relaxed it. A reconstruction may have been missed, and no other thickness was tried.", "The values leave out spin–orbit coupling."], "values": {"surface_energy_J_per_m2": 1.09, "work_function_eV": 2.09, "tensile_surface_stress_averaged_over_directions_N_per_m": 0.7, "outer_atoms_move_out_from_slab_middle_A": {"Sr": -0.25}}, "structure": {"cell": {"a": 4.354, "c": 10.125}, "sites": [["Sr", "2a", 0, 0, 0], ["Rh", "2c", 0, 0.5, 0.25], ["Ir", "2d", 0, 0.5, 0.75], ["Ga", "4e", 0, 0, 0.3636]], "relaxed_in": "r²SCAN", "starting_structure": "a calculated one from the Alexandria database", "slab": {"atoms": 30, "thickness_A": 15.2, "surface_cell": {"a": 6.16, "b": 6.16, "gamma": 90.0}}}, "ground_state": {"method": "r²SCAN", "program": "dft", "energy_above_hull_meV_per_atom": 13, "magnetic_order": "none"}, "notes_on_the_results": {"notes": ["Another cut of this face gives 1.11 J/m², as the mean of its two sides."]}, "run_times": {"this_property": ["The learned potential PET-OMat, first guess at the structure, which DFT may not use (5 atoms): 9 s on 4 vCPUs (Intel Xeon).", "The learned potential PET-OMat, screening and relaxations of candidate slabs, 3 runs (at most 112 atoms): from 30 s (1 face) to 3.2 min (12 faces) on 16 vCPUs (AMD EPYC), summing to 4.4 min.", "r²SCAN relaxation in a fixed cell, 4 runs (cell with vacuum): from 38 s (15 atoms, 81 k-points, 5 steps) to 2.6 min (30 atoms, 45 k-points, 6 steps) on 16 vCPUs (Intel Xeon), summing to 5.7 min.", "r²SCAN single point, 5 runs: from 24 s (15 atoms, 169 k-points, cell with vacuum) to 3.9 min (30 atoms, 91 k-points, cell with vacuum) on 16 vCPUs, summing to 7.6 min.", "r²SCAN single point, 3 runs (5 atoms): from 25 s (13×13×13 k-mesh) to 2.3 min (2,275 k-points) on 4 vCPUs (Intel Xeon), summing to 4.1 min.", "Together these used 5.0 vCPU-hours.", "These runs were for 4 cuts of its faces together."]}}